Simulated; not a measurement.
{"formula": "SrAl2Br8", "space_group": "P2/c", "property": "electric field gradients and quadrupole couplings", "method": {"name": "r²SCAN+rVV10", "program": "dft", "known_error": "In our tests on 74 crystals, 83 quadrupole couplings of various elements lay typically 10% from the measured ones, and within 25% four times in five, though small ones can be far off."}, "notes": ["The gradients are for atoms at rest. Vzz is the tensor's principal value of largest size. A coupling is the size of eQVzz/h, for the isotope's tabulated quadrupole moment Q (Stone, IAEA, INDC(NDS)-0833, 2021). A site's number counts its element's sites in the structure's order.", "The remaining notes are on the crystal's structure and ground state.", "The gap of a halide in r²SCAN+rVV10 is typically 25 to 35% too narrow, by our tests."], "structure": {"cell": {"a": 7.167, "b": 7.365, "c": 13.528, "beta": 92.52}, "sites": [["Sr", "2e", 0, 0.165, 0.25], ["Al", "4g", 0.1773, 0.255, 0.9145], ["Br", "4g", 0.1293, 0.1705, 0.6171], ["Br", "4g", 0.2658, 0.4904, 0.3282], ["Br", "4g", 0.2374, 0.3284, 0.0791], ["Br", "4g", 0.3522, 0.0069, 0.8679]], "relaxed_in": "r²SCAN+rVV10", "starting_structure": "a guess, made by putting other elements into another crystal's structure, and relaxing or resizing it with learned potentials"}, "values": {"sites": {"Sr": {"Vzz_1e21_V_per_m2": -0.75, "asymmetry": 0.71, "isotope": "87Sr", "quadrupole_coupling_size_MHz": 5.52, "highest_NQR_line_MHz": 0.882}, "Al": {"Vzz_1e21_V_per_m2": -0.48, "asymmetry": 0.25, "isotope": "27Al", "quadrupole_coupling_size_MHz": 1.69, "highest_NQR_line_MHz": 0.5}, "Br1": {"Vzz_1e21_V_per_m2": 25.4, "asymmetry": 0.38, "Vzz_axis": "towards a neighbouring Al", "isotope": "79Br", "quadrupole_coupling_size_MHz": 190, "highest_NQR_line_MHz": 97.1}, "Br2": {"Vzz_1e21_V_per_m2": 29.2, "asymmetry": 0.33, "Vzz_axis": "towards a neighbouring Al", "isotope": "79Br", "quadrupole_coupling_size_MHz": 218, "highest_NQR_line_MHz": 111}, "Br3": {"Vzz_1e21_V_per_m2": 27.8, "asymmetry": 0.25, "Vzz_axis": "towards a neighbouring Al", "isotope": "79Br", "quadrupole_coupling_size_MHz": 207, "highest_NQR_line_MHz": 105}, "Br4": {"Vzz_1e21_V_per_m2": 25.8, "asymmetry": 0.46, "Vzz_axis": "towards a neighbouring Al", "isotope": "79Br", "quadrupole_coupling_size_MHz": 192, "highest_NQR_line_MHz": 99.5}}}, "ground_state": {"method": "r²SCAN+rVV10", "program": "dft", "energy_above_hull_meV_per_atom": 0, "magnetic_order": "none"}, "notes_on_the_results": {"notes": ["By Löwdin's projections, Br2's p orbital along the axis of Vzz holds 1.62 electrons, and the two across it 1.88 each on average; Br3's p orbital along the axis of Vzz holds 1.62 electrons, and the two across it 1.88 each on average; Br4's p orbital along the axis of Vzz holds 1.63 electrons, and the two across it 1.87 each on average. These counts move charge from anions to cations, so they compare only between sites with like neighbours, and to about 0.03 electron. In our tests such counts followed large changes of a gradient, but not always those of about 10%."]}, "run_times": {"this_property": ["r²SCAN+rVV10 single point with electric field gradients (22 atoms, 75 k-points): 26 s on 16 vCPUs (Intel Xeon).", "r²SCAN+rVV10 single point (22 atoms, 75 k-points): 12 s on 16 vCPUs (AMD EPYC).", "Together these used 10 vCPU-minutes."]}}